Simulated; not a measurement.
{"formula": "LuSn2", "space_group": "Cmcm", "property": "Bader charges", "method": {"name": "r²SCAN, with Bader's analysis of the density", "program": "our DFT code", "known_error": "In our tests on over 100 crystals, our DFT code's and VASP's mean charges of an element differed by 0.01 e in the median, and by about 0.3 e at most, in perchlorates, where our DFT code's match a calculation with all the electrons."}, "notes": ["Sites are numbered by element in the order of the structure's list, and are given only where an element's atoms differ by 0.05 e or more.", "A Bader charge is not an oxidation state: in a salt it's usually smaller, and in an alloy it also counts how the atoms share the space.", "Our own script averages the atoms' charges, and gives any maximum of the density on a bond between two like atoms of a non-metal or metalloid to those atoms.", "Electrons between the atoms, as in an electride, count as an atom's unless the density has a maximum there.", "The values leave out spin–orbit coupling."], "values": {"mean_charges_e": {"Lu": 1.48, "Sn": -0.74}, "charges_of_unlike_sites_e": {"Sn1": -0.95, "Sn2": -0.53}, "mean_basin_volumes_Å3": {"Lu": 16.6, "Sn": 29.2}}, "structure": {"cell": {"a": 4.326, "b": 16.143, "c": 4.295}, "sites": [["Lu", "4c", 0, 0.0992, 0.25], ["Sn", "4c", 0, 0.4365, 0.25], ["Sn", "4c", 0, 0.7495, 0.25]], "relaxed_in": "r²SCAN", "starting_structure": "a calculated one from the Materials Project"}, "ground_state": {"method": "r²SCAN", "program": "our DFT code", "energy_above_hull_meV_per_atom": 0, "magnetic_order": "none"}, "run_times": {"this_property": ["Our DFT code, r²SCAN single point with Bader charges (6 atoms, 576 k-points): 25 s on 4 vCPUs (AMD EPYC)."]}}